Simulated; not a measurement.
{"formula": "MgGa2S4", "space_group": "C2/c", "property": "the electronic and static permittivities, Born charges and optical vibrations at Γ", "method": {"name": "the dielectric response, starting from the crystal as relaxed in LDA", "program": "our DFT code", "run_in": "LDA", "as_run": ["Our DFT code calculated the response to a field and the vibrations at Γ by perturbation theory in LDA, for the relaxed crystal. The k-mesh may be coarse for the vibrations. It wasn't refined further, since a small error in their forces would change the static permittivity by under 4%."], "by_quantity": ["birefringence: LDA, of the electrons alone, at long wavelengths; in size", "refractive index: LDA, of the electrons alone, at long wavelengths"], "in_general": "Perturbation theory gives the electronic permittivity and, except in most magnets, the Born charges. Where it can't take the ground state's functional, another stands in. Harmonic vibrations give the ions' part. Against measurements, r²SCAN's electronic permittivity was typically 5% off (HSE06's 2%), at worst 31% high or 66% low, and the top frequency 3%. Across 120 crystals, r²SCAN's static permittivity was typically 4% off below 20, and 21% above. Our DFT code gives the electrons' response and force constants. A repeat uses VASP. Our own scripts take slopes where runs give only forces or Berry phases, impose symmetry and sum rules, find the modes, and apply Gonze and Lee's formulas."}, "notes": ["Our DFT code calculated the response to a field and the vibrations at Γ by perturbation theory in LDA, for the relaxed crystal. The k-mesh may be coarse for the vibrations. It wasn't refined further, since a small error in their forces would change the static permittivity by under 4%."], "values": {"electronic_permittivity": 6.07, "static_permittivity": 10.1, "refractive_index": 2.463, "birefringence": 0.061, "lowest_optical_vibration_at_Γ_in_cm⁻¹": 57, "highest_vibration_at_Γ_without_the_longitudinal_shift_in_cm⁻¹": 446, "highest_vibration_at_Γ_with_the_longitudinal_shift_in_cm⁻¹": 446}, "structure": {"cell": {"a": 12.518, "b": 22.35, "c": 6.317, "beta": 108.84}, "sites": [["Mg", "4e", 0, 0.0434, 0.25], ["Mg", "4e", 0, 0.2172, 0.25], ["Mg", "4e", 0, 0.8696, 0.25], ["Ga", "8f", 0.1835, 0.2998, 0.8535], ["Ga", "8f", 0.2057, 0.3754, 0.3789], ["Ga", "8f", 0.2098, 0.4597, 0.8802], ["S", "8f", 0.1072, 0.0443, 0.9794], ["S", "8f", 0.1089, 0.1314, 0.4796], ["S", "8f", 0.1115, 0.3022, 0.4849], ["S", "8f", 0.1267, 0.216, 0.9949], ["S", "8f", 0.1213, 0.3821, -0.0042], ["S", "8f", 0.1293, 0.4594, 0.495]], "relaxed_in": "LDA", "starting_structure": "a calculated one from the Materials Project"}, "notes_on_the_results": {"notes": ["Electronic permittivity ε∞, with the ions held: 5.98 along b, and from 5.96 to 6.26 in the plane of a and c, with a mean of 6.07. Well below the gap and above the vibrations, the mean gives a refractive index of 2.463, and the birefringence is 0.061.", "Born charges in e, as means over directions, with their range over an element's sites: Mg +2.20 to +2.52, Ga +2.46 to +2.56, S −1.92 to −1.73.", "Static permittivity, with the ions free and the cell held: 10.1 along b, and from 9.74 to 10.5 in the plane of a and c, with a mean of 10.1. Of the 4.07 that the ions add to the mean, 0.56 comes from the vibration at 303 cm⁻¹ (kinetic energy 49% S, 30% Mg and 21% Ga) and 0.33 from that at 292 cm⁻¹ (62% S, 24% Mg and 14% Ga). The lowest vibration that adds 0.1 or more is at 75 cm⁻¹ (74% S and 20% Ga), and adds 0.28. The polar vibrations' mean frequency, weighted by what each adds and taken over inverse squares, is 160 cm⁻¹. That leaves out those under 75 cm⁻¹, which together add only 0.09.", "Optical vibrations at Γ, without the longitudinal shift, run from 57 to 446 cm⁻¹, and number 123. The lowest one's kinetic energy is 71% Ga and 29% S, and the highest one's 76% S and 24% Ga. With the field that a long polar wave brings, the polar vibrations reach 440 cm⁻¹ at most, so the highest frequency is still the 446 of one that isn't polar."]}, "run_times": {"this_calculation": ["Our DFT code, LDA DFPT Γ-point phonons, permittivity and Born charges with their ground state (42 atoms, 20 k-points, 20-point k-mesh for the density and further k-points of its own for the field's response): 5.6 min on 16 vCPUs (AMD EPYC)."]}}